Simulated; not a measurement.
{"formula": "RbMg(SO4)2", "space_group": "P-3", "property": "magnetocrystalline anisotropy and orbital moments", "method": {"name": "r²SCAN with spin–orbit coupling, by second variation with a local stand-in for r²SCAN's exchange–correlation kernel in the spins' response", "program": "dft", "known_error": "On 20 ferromagnetic metals in our tests, given their measured structures and orders, it had the measured easy direction for 15 and the anisotropy constant within a factor of two for 10, but another order can reverse its sign."}, "notes": ["These values belong to the calculated collinear order, which may well not be the real one, and another order would have others.", "The finest k-mesh has 2,304 points, with 105 empty bands and a smearing of 0.1 eV.", "An element's sites are numbered as they come in the structure.", "The remaining notes are on the crystal's structure and ground state.", "Without a U, r²SCAN can turn an insulating oxide or halide with moments into a metal.", "r²SCAN can give a metal moments that are too large, or that the real one lacks, and can choose the wrong order."], "caution": "The crystal's structure or ground state is in some doubt; see the notes after the results.", "values": {"anisotropy_constant_MJ_per_m3": null}, "structure": {"cell": {"a": 5.094, "c": 7.929}, "sites": [["Rb", "1a", 0, 0, 0], ["Mg", "1b", 0, 0, 0.5], ["S", "2d", "1/3", "2/3", 0.2863], ["O", "2d", "1/3", "2/3", 0.1006], ["O", "6g", 0.1078, 0.3618, 0.3458]], "relaxed_in": "r²SCAN", "starting_structure": "a calculated one from the Alexandria database"}, "ground_state": {"method": "r²SCAN", "program": "dft", "energy_above_hull_meV_per_atom": 71, "magnetic_order": "ferromagnetic", "kind_of_order_is_decided_in_this_method": false}, "notes_on_the_results": {"notes": ["None of the figures below is given as a value, since it is an oxide or a halide that comes out as a metal, which is often false and then spoils the anisotropy.", "Spin–orbit coupling is added to the collinear state by second variation. In r²SCAN the spin moments within atomic spheres are O1 0.14, O2 0.08 μB. The net spin moment gives μ₀M = 0.07 T.", "The easy axis comes out as c. Spins at right angles to it, along a, cost 0.0059 meV per magnetic atom more, so K = 0.043 MJ/m³, to within about 0.010 from the k-points and their smearing.", "Orbital moments within atomic spheres, in second variation, with the spins along c and then along a, and positive where parallel to the atom's spin: O1 0.007 and 0.000 μB.", "The remaining notes are on the crystal's structure and ground state.", "The magnetic order is undecided, since a rougher run with opposed spins, which are slight within the atomic spheres, ended near or below parallel spins and wasn't followed up.", "The ground state's Fermi level lies about 0.2 eV below a gap of about 6.6 eV, with 1 hole between them for every 12 atoms."]}, "run_times": {"this_property": ["r²SCAN single point with force-theorem magnetic anisotropy, 2 runs (12 atoms, 288 k-points, spin-polarised): 29 s and 2.1 min (2,304-point k-mesh for the non-self-consistent bands) on 16 vCPUs (Intel Xeon).", "pymatgen, Ewald sums of magnetic dipoles: 1 s on 4 vCPUs (Intel Xeon).", "Together these used 41 vCPU-minutes."]}}